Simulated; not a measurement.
{"formula": "Na2ZnGeBr6", "space_group": "R3", "property": "electric field gradients and quadrupole couplings", "method": {"name": "r²SCAN+rVV10", "program": "dft", "known_error": "In our tests on 74 crystals, 83 quadrupole couplings of various elements lay typically 10% from the measured ones, and within 25% four times in five, though small ones can be far off."}, "notes": ["The gradients are for atoms at rest. Vzz is the tensor's principal value of largest size. A coupling is the size of eQVzz/h, for the isotope's tabulated quadrupole moment Q (Stone, IAEA, INDC(NDS)-0833, 2021). A site's number counts its element's sites in the structure's order.", "The remaining notes are on the crystal's structure and ground state.", "The gap of a halide in r²SCAN+rVV10 is typically 25 to 35% too narrow, by our tests."], "values": {"sites": {"Na1": {"Vzz_1e21_V_per_m2": 0.082, "asymmetry": 0.0, "isotope": "23Na", "quadrupole_coupling_size_MHz": 0.206, "highest_NQR_line_MHz": 0.103}, "Na2": {"Vzz_1e21_V_per_m2": -0.108, "asymmetry": 0.0, "isotope": "23Na", "quadrupole_coupling_size_MHz": 0.271, "highest_NQR_line_MHz": 0.135}, "Zn": {"Vzz_1e21_V_per_m2": 13.7, "asymmetry": 0.0, "isotope": "67Zn", "quadrupole_coupling_size_MHz": 40.3, "highest_NQR_line_MHz": 12.1}, "Ge": {"Vzz_1e21_V_per_m2": -3.34, "asymmetry": 0.0, "isotope": "73Ge", "quadrupole_coupling_size_MHz": 15.8, "highest_NQR_line_MHz": 2.64}, "Br1": {"Vzz_1e21_V_per_m2": 26.4, "asymmetry": 0.24, "Vzz_axis": "at right angles to c (towards a neighbouring Zn)", "isotope": "79Br", "quadrupole_coupling_size_MHz": 197, "highest_NQR_line_MHz": 99.6}, "Br2": {"Vzz_1e21_V_per_m2": 26.0, "asymmetry": 0.27, "Vzz_axis": "towards a neighbouring Ge", "isotope": "79Br", "quadrupole_coupling_size_MHz": 194, "highest_NQR_line_MHz": 98.0}}}, "structure": {"cell": {"a": 7.046, "c": 20.543}, "sites": [["Na", "3a", 0, 0, 0], ["Na", "3a", 0, 0, 0.4896], ["Zn", "3a", 0, 0, 0.2459], ["Ge", "3a", 0, 0, 0.7998], ["Br", "9b", -0.0003, 0.3397, 0.9121], ["Br", "9b", 0.0252, 0.6817, 0.4061]], "relaxed_in": "r²SCAN+rVV10", "starting_structure": "a calculated one from the Alexandria database"}, "ground_state": {"method": "r²SCAN+rVV10", "program": "dft", "energy_above_hull_meV_per_atom": 43, "magnetic_order": "none"}, "notes_on_the_results": {"notes": ["By Löwdin's projections, Br1's p orbital along the axis of Vzz holds 1.75 electrons, and the two across it 1.93 each on average; Br2's p orbital along the axis of Vzz holds 1.62 electrons, and the two across it 1.92 each on average. These counts move charge from anions to cations, so they compare only between sites with like neighbours, and to about 0.03 electron. In our tests such counts followed large changes of a gradient, but not always those of about 10%."]}, "run_times": {"this_property": ["r²SCAN+rVV10 single point with electric field gradients (10 atoms, 162 k-points): 74 s on 4 vCPUs (Intel Xeon).", "r²SCAN+rVV10 single point (10 atoms, 162 k-points): 81 s on 4 vCPUs (Intel Xeon).", "Together these used 10 vCPU-minutes."]}}